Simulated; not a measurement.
{"series": "Loss of Me from TiMeₙ as a radical, in the gas", "what_changes": "the number of ligands, n", "about": "These values are gathered from the members' own records, and the series may have further members that aren't given here. A pair of members is compared in the methods that have both. The methods disagree on it if two put it in opposite orders, each by more than any stated margin, and it's otherwise too close to tell if one is within that margin. Signs are counted likewise. A percentage is null where the mean size is within the margin. Agreement between methods doesn't show that they're right.", "quantities": [{"quantity": "the reaction's enthalpy at 298 K, in kJ/mol", "methods_and_checks": ["Single points, in Gaussian bases, on PBE0-D3(BJ) structures, with shared vibrational and spin–orbit terms. CCSD(T) is in a triple-zeta basis, with MP2's correction to quadruple zeta. A member may never have been made. The check that follows covers only the members that are marked as within it. On 30 measured transition metals' bond enthalpies (nearly all to F, Cl or methyl, and none of them to Zr or Hf), ωB97M-V is off by a mean of 18 kJ/mol (4.8%), and passes the marks that were set beforehand."], "members": [{"member": "TiMe4", "note": "It's within the check.", "ωB97M-V": 255.4, "PBE0-D3(BJ)": 255.0, "r²SCAN-D4": 262.1, "ωB97M(2)": 264.1, "CCSD(T)": 267.8}, {"member": "TiMe3", "note": "It's within the check.", "ωB97M-V": 266.3, "PBE0-D3(BJ)": 260.8, "r²SCAN-D4": 257.3, "ωB97M(2)": 271.3, "CCSD(T)": 277.3}, {"member": "TiMe2", "note": "It's within the check. CCSD(T) is unsure for TiMe, whose T1 diagnostic is 0.042.", "ωB97M-V": 264.1, "PBE0-D3(BJ)": 253.9, "r²SCAN-D4": 248.2, "ωB97M(2)": 264.2, "CCSD(T)": 272.6}, {"member": "TiMe", "note": "It's within the check. The methods disagree on the spin of Ti: the quintet is lower in r²SCAN-D4. Every value is for the triplet. CCSD(T) is unsure for TiMe, whose T1 diagnostic is 0.042.", "ωB97M-V": 209.6, "PBE0-D3(BJ)": 246.5, "r²SCAN-D4": 265.0, "ωB97M(2)": 205.0, "CCSD(T)": 195.2}], "agreement": {"margin": 4.0, "all methods": {"on_each_member's_sign": {"agree": 4, "disagree": 0}, "on_each_pair's_order": {"agree": 0, "disagree": 4, "too_close_to_tell": 2}}, "PBE0-D3(BJ) against ωB97M-V": {"on_each_member's_sign": {"agree": 4, "disagree": 0}, "on_each_pair's_order": {"agree": 4, "disagree": 0, "too_close_to_tell": 2}, "mean_difference": 5.2, "mean_absolute_difference_as_percent_of_the_mean_size": 5.3, "mean_absolute_difference_in_changes_between_members_as_percent_of_their_mean_size": 81.9}, "r²SCAN-D4 against ωB97M-V": {"on_each_member's_sign": {"agree": 4, "disagree": 0}, "on_each_pair's_order": {"agree": 0, "disagree": 4, "too_close_to_tell": 2}, "mean_difference": 9.3, "mean_absolute_difference_as_percent_of_the_mean_size": 8.7, "mean_absolute_difference_in_changes_between_members_as_percent_of_their_mean_size": 128.4}, "ωB97M(2) against ωB97M-V": {"on_each_member's_sign": {"agree": 4, "disagree": 0}, "on_each_pair's_order": {"agree": 4, "disagree": 0, "too_close_to_tell": 2}, "mean_difference": 2.3, "mean_absolute_difference_as_percent_of_the_mean_size": 1.8, "mean_absolute_difference_in_changes_between_members_as_percent_of_their_mean_size": 25.1}, "CCSD(T) against ωB97M-V": {"on_each_member's_sign": {"agree": 4, "disagree": 0}, "on_each_pair's_order": {"agree": 5, "disagree": 0, "too_close_to_tell": 1}, "mean_difference": 4.38, "mean_absolute_difference_as_percent_of_the_mean_size": 4.7, "mean_absolute_difference_in_changes_between_members_as_percent_of_their_mean_size": 46.4}}}, {"quantity": "the length of the bond that breaks, in Å", "methods_and_checks": ["Relaxed in PBE0-D3(BJ), in the DFT code. On 33 measured gas-phase bond lengths, PBE0-D3(BJ) is off by a mean of 0.009 Å (0.5%), and passes the marks that were set beforehand."], "members": [{"member": "TiMe4", "PBE0-D3(BJ)": 2.063}, {"member": "TiMe3", "PBE0-D3(BJ)": 2.082}, {"member": "TiMe2", "PBE0-D3(BJ)": 2.095}, {"member": "TiMe", "PBE0-D3(BJ)": 2.107}]}]}